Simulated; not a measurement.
{"formula": "Bi2GaO5", "space_group": "C2/c", "property": "surface energy and work function", "of": {"face": "(1 0 0)", "termination": "O, with Bi at 0.65 Å beneath it as cut"}, "method": {"name": "r²SCAN on a slab", "program": "dft", "known_error": "In our r²SCAN tests, work functions were 0.2 eV too low on average and up to 0.7 (37 faces of 16 crystals), and five elements' mean surface energies within 21% of measurement; compounds' are untested."}, "notes": ["The surface stress is rough: in our test on one face of a metal, it went from 0.8 to 1.9 N/m with the mesh and the thickness.", "The cut isn't flat, but goes round some atoms.", "The slab is bare and stoichiometric. A learned potential (PET-OMat) chose its cut and starting positions, from which r²SCAN relaxed it, with its middle held. A reconstruction may have been missed, and no other thickness was tried.", "The values leave out spin–orbit coupling."], "caution": "Some of these results are doubtful; see the notes after them.", "structure": {"cell": {"a": 15.566, "b": 6.98, "c": 10.801, "beta": 122.36}, "sites": [["Bi", "8f", 0.0412, 0.2323, 0.4829], ["Bi", "8f", 0.1418, 0.3858, 0.8462], ["Ga", "8f", 0.1932, 0.1028, 0.3017], ["O", "8f", 0.0082, 0.3653, 0.88], ["O", "8f", 0.0942, 0.0259, 0.1156], ["O", "8f", 0.1335, 0.3068, 0.3359], ["O", "8f", 0.1861, 0.3561, 0.6849], ["O", "8f", 0.2128, 0.0905, 0.9326]], "relaxed_in": "r²SCAN", "starting_structure": "a calculated one from the Alexandria database", "slab": {"atoms": 64, "thickness_A": 13.1, "surface_cell": {"a": 6.98, "b": 10.8, "gamma": 90.0}}}, "values": {"surface_energy_J_per_m2": 0.59, "work_function_eV": null, "tensile_surface_stress_averaged_over_directions_N_per_m": 1.4, "outer_atoms_move_out_from_slab_middle_A": {"O": -0.14}}, "ground_state": {"method": "r²SCAN", "program": "dft", "energy_above_hull_meV_per_atom": 87, "magnetic_order": "none"}, "notes_on_the_results": {"notes": ["The crystal has next to no gap, but the slab has one of 0.40 eV, and its Fermi level is taken at the middle of that. So its levels are unreliable, and aren't given as values.", "By its gap, even the slab's middle seems to have lost the crystal's carriers. So the surface energy and stress may depend on the slab's thickness, and needn't be a thick crystal's.", "Relaxed in a learned potential, the crystal itself gains a little by distorting, which may have lowered this surface energy by up to 0.04 J/m².", "The cut breaks 10.6 Bi–O (2.29 to 2.30 Å) bonds per nm², besides 5.3 Bi–O (2.96 Å) contacts, for the two new faces together.", "Another cut of this face gives 0.58 J/m², as the mean of its two sides.", "Another cut of this face gives 0.61 J/m², as the mean of its two sides.", "The remaining notes are on the crystal's structure and ground state.", "The ground state's Fermi level lies about 0.7 eV below a gap of about 2.3 eV, with 4 holes between them for every 32 atoms.", "By the formula's charges, its Bi has a partly filled s shell, so in the real crystal those ions may split into two valences and open a gap. In our tests BaBiO₃, SrBiO₃ and BiO₂ were metals with one Bi site, but had gaps in lower forms with two."]}, "run_times": {"this_property": ["The learned potential PET-OMat, first guess at the structure, which DFT may not use (32 atoms): 10 s on 4 vCPUs (Intel Xeon).", "The learned potential PET-OMat, screening and relaxations of candidate slabs, 5 runs: from 93 s (at most 112 atoms, 1 face) to 8.5 min (at most 112 atoms, 12 faces) on 16 vCPUs, summing to 17 min.", "r²SCAN relaxation in a fixed cell, 6 runs (64 atoms, cell with vacuum): from 2.1 min (30 k-points, 7 steps) to 7.1 min (24 k-points, 14 steps) on 16 vCPUs, summing to 24 min.", "r²SCAN single point (64 atoms, 56 k-points, cell with vacuum): 6 s on one H100 GPU.", "r²SCAN single point, 9 runs: from 84 s (32 atoms, 8×8×8 k-mesh) to 4.1 min (64 atoms, 64 k-points, cell with vacuum) on 16 vCPUs, summing to 22 min.", "r²SCAN single point with band energies, 4 runs (64 atoms, cell with vacuum): from 1.7 min (40 k-points, bands at 14 k-points) to 5.2 min (64 k-points, bands at 13 k-points) on 16 vCPUs (Intel Xeon), summing to 15 min.", "Together these used 21 vCPU-hours and 6 s of an H100.", "These runs were for 6 cuts of its faces together."]}}